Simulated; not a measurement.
{"formula": "KYSnBr6", "space_group": "P-31c", "property": "phonon spectrum", "method": {"name": "harmonic phonons by finite displacements in r²SCAN+rVV10", "program": "Our DFT code for the forces and phonopy 4.13 for the interpolation, with our own scripts for the force constants and sums", "known_error": "In our tests of r²SCAN, 11 of 136 crystals with a measured structure had an imaginary mode, and in 7 crystals whose lowest mode was at 20i to 73i cm⁻¹, VASP's lay within 9 cm⁻¹ of it."}, "notes": ["The force constants are from frozen waves at 4 distinct wavevectors, on a superlattice that is at least 14 Å across.", "The LO–TO splitting is from Born charges and ε∞ found by perturbation theory in our DFT code with r²SCAN.", "The optical frequencies at Γ are without the shift of the longitudinal modes.", "The zone's boundary is listed only where a wave doubles the cell.", "The dispersion's lines are in the reciprocal axes of the conventional cell, and run from Γ up to the wave that doubles the primitive cell. A point with * is interpolated, which is least sure for the lowest branches, and can make a real mode imaginary. At ζ = 0 the longitudinal modes have their shift for that direction.", "A negative frequency is an imaginary one.", "The values leave out spin–orbit coupling.", "The remaining notes are on the crystal's structure and ground state.", "The gap of a halide in r²SCAN+rVV10 is typically 25 to 35% too narrow, by our tests.", "With spin–orbit coupling a gap in r²SCAN+rVV10 is usually too narrow, so it needn't be nearer the real one than the gap without."], "caution": "Some of these results are doubtful; see the notes after them.", "structure": {"cell": {"a": 7.472, "c": 13.445}, "sites": [["K", "2b", 0, 0, 0], ["Y", "2c", "1/3", "2/3", 0.25], ["Sn", "2d", "2/3", "1/3", 0.25], ["Br", "12i", 0.0174, 0.3733, 0.1296]], "relaxed_in": "r²SCAN+rVV10", "starting_structure": "a calculated one from the Alexandria database"}, "values": {"has_imaginary_modes": true, "most_imaginary_frequency_cm-1": -16, "most_imaginary_at": "Γ", "highest_frequency_cm-1": 219, "optical_frequencies_at_gamma_cm-1": [-16, 25, 25, 28, 28, 29, 37, 43, 43, 44, 49, 55, 55, 58, 59, 63, 63, 73, 73, 90, 90, 91, 91, 95, 95, 96, 96, 100, 100, 107, 107, 109, 113, 113, 119, 126, 132, 132, 134, 136, 136, 143, 143, 160, 165, 187, 187, 188, 188, 194, 215], "highest_longitudinal_frequency_at_gamma_cm-1": 219, "frequencies_at_zone_boundary_cm-1": {"M": [-8, 8, 11, 23, 26, 29, 31, 36, 39, 39, 40, 43, 44, 45, 53, 55, 56, 58, 60, 66, 66, 69, 73, 86, 92, 94, 94, 96, 97, 100, 102, 107, 108, 111, 116, 116, 118, 127, 128, 128, 131, 138, 141, 143, 143, 146, 161, 169, 190, 192, 194, 195, 204, 210], "L": [14, 14, 17, 17, 20, 20, 34, 34, 38, 38, 44, 44, 48, 48, 54, 54, 57, 57, 60, 60, 69, 69, 77, 77, 92, 92, 95, 95, 104, 104, 105, 105, 109, 109, 117, 117, 120, 120, 124, 124, 138, 138, 140, 140, 146, 146, 166, 166, 191, 191, 193, 193, 208, 208], "A": [16, 16, 16, 16, 17, 17, 26, 26, 35, 35, 35, 35, 48, 48, 57, 57, 60, 60, 60, 60, 80, 80, 80, 80, 92, 92, 92, 92, 102, 102, 102, 102, 109, 109, 111, 111, 123, 123, 123, 123, 132, 132, 141, 141, 141, 141, 162, 162, 188, 188, 188, 188, 215, 215]}, "dispersion_cm-1": {"(ζ, 0, 0)": {"ζ = 0": [-16, 0, 0, 0, 25, 26, 28, 28, 29, 37, 43, 43, 44, 49, 55, 55, 58, 59, 63, 63, 73, 73, 90, 90, 91, 95, 95, 95, 95, 100, 100, 107, 107, 109, 113, 113, 119, 125, 126, 132, 132, 134, 136, 136, 143, 152, 160, 165, 187, 188, 188, 194, 215, 219], "ζ = 1/4*": [-7, 11, 16, 24, 26, 27, 29, 31, 33, 36, 41, 42, 47, 47, 50, 54, 57, 58, 61, 62, 72, 76, 77, 83, 92, 93, 94, 97, 99, 99, 103, 106, 106, 110, 115, 119, 121, 122, 124, 131, 131, 134, 140, 141, 145, 147, 163, 166, 189, 190, 193, 197, 205, 215], "ζ = 1/2": [-8, 8, 11, 23, 26, 29, 31, 36, 39, 39, 40, 43, 44, 45, 53, 55, 56, 58, 60, 66, 66, 69, 73, 86, 92, 94, 94, 96, 97, 100, 102, 107, 108, 111, 116, 116, 118, 127, 128, 128, 131, 138, 141, 143, 143, 146, 161, 169, 190, 192, 194, 195, 204, 210]}, "(ζ, ζ, 0)": {"ζ = 0": [-16, 0, 0, 0, 25, 26, 28, 28, 29, 37, 43, 43, 44, 49, 55, 55, 58, 59, 63, 63, 73, 73, 90, 90, 91, 95, 95, 95, 95, 100, 100, 107, 107, 109, 113, 113, 119, 125, 126, 132, 132, 134, 136, 136, 143, 152, 160, 165, 187, 188, 188, 194, 215, 219], "ζ = 1/3*": [14, 14, 22, 25, 28, 28, 30, 34, 34, 35, 39, 39, 50, 50, 51, 54, 54, 56, 63, 63, 69, 72, 72, 82, 91, 91, 92, 101, 103, 105, 105, 108, 111, 111, 114, 118, 118, 120, 123, 123, 138, 138, 138, 141, 143, 143, 165, 165, 193, 193, 198, 199, 199, 206], "ζ = 1/2": [-8, 8, 11, 23, 26, 29, 31, 36, 39, 39, 40, 43, 44, 45, 53, 55, 56, 58, 60, 66, 66, 69, 73, 86, 92, 94, 94, 96, 97, 100, 102, 107, 108, 111, 116, 116, 118, 127, 128, 128, 131, 138, 141, 143, 143, 146, 161, 169, 190, 192, 194, 195, 204, 210]}, "(0, 0, ζ)": {"ζ = 0": [-13, 0, 0, 0, 25, 25, 28, 28, 29, 37, 43, 43, 44, 50, 55, 55, 58, 59, 63, 63, 73, 73, 90, 90, 91, 91, 95, 95, 95, 95, 100, 107, 107, 109, 109, 113, 113, 124, 126, 132, 132, 134, 136, 136, 143, 143, 160, 165, 187, 187, 188, 188, 215, 216], "ζ = 1/4*": [-5, 8, 8, 13, 22, 22, 25, 31, 31, 34, 40, 40, 46, 49, 57, 57, 57, 58, 62, 62, 75, 75, 87, 87, 91, 91, 92, 92, 99, 99, 104, 105, 105, 109, 109, 117, 117, 119, 128, 128, 129, 134, 138, 138, 143, 143, 161, 164, 187, 187, 188, 188, 215, 216], "ζ = 1/2": [16, 16, 16, 16, 17, 17, 26, 26, 35, 35, 35, 35, 48, 48, 57, 57, 60, 60, 60, 60, 80, 80, 80, 80, 92, 92, 92, 92, 102, 102, 102, 102, 109, 109, 111, 111, 123, 123, 123, 123, 132, 132, 141, 141, 141, 141, 162, 162, 188, 188, 188, 188, 215, 215]}}, "density_of_states": {"bin_width_cm-1": 20, "percent_of_modes": [6, 13, 15, 9, 11, 15, 11, 6, 4, 7, 4], "percent_imaginary": 0.3}, "mean_frequency_cm-1": null, "zero_point_energy_meV_per_atom": null, "vibrational_entropy_J_per_K_mol_atoms": null, "isochoric_heat_capacity_J_per_K_mol_atoms": null}, "ground_state": {"method": "r²SCAN+rVV10", "program": "our DFT code", "energy_above_hull_meV_per_atom": 26, "magnetic_order": "none"}, "notes_on_the_results": {"notes": ["There are imaginary modes at 2 of the 4 wavevectors that were calculated. The lowest calculated mode is 16i cm⁻¹ at Γ. It has 85% of its kinetic energy on Br and 11% on K, and moves the atoms mostly perpendicular to c. K moves furthest. So the crystal would probably distort at 0 K, unless zero-point motion prevents it. Heat can make such a structure stable, which harmonic phonons can't show.", "The sums over the modes don't count as values, since they need every mode to be real. With every imaginary mode, which is 0.3% of all, taken as a real one of the same size, the sums over the zone give a mean frequency of 95 cm⁻¹, a zero-point energy of 17.8 meV per atom, and at 298 K an entropy of 50.2 and a heat capacity of 24.4 J/(K·mol of atoms). The lowest gap in the spectrum runs from 152 to 160 cm⁻¹."]}, "run_times": {"this_property": ["Our DFT code, r²SCAN+rVV10 single point (18 atoms, 24 k-points): 47 s on 4 vCPUs (Intel Xeon).", "Our DFT code, r²SCAN+rVV10 single point, 47 runs: from 9 s (18 atoms, 24 k-points) to 48 s (36 atoms, 12 k-points) on 16 vCPUs, summing to 21 min.", "Our DFT code, r²SCAN DFPT permittivity and Born charges with their ground state (18 atoms, 18 k-points, further k-points of its own for the field's response): 25 s on 16 vCPUs (Intel Xeon).", "phonopy, phonon spectrum and thermal properties from given force constants (18 atoms): 4 s on 4 vCPUs (AMD EPYC).", "phonopy, phonon density of states from given force constants (18 atoms): 2 s on 4 vCPUs (AMD EPYC).", "phonopy, phonon dispersion from given force constants (18 atoms): 1 s on 4 vCPUs (AMD EPYC).", "Together these used 5.7 vCPU-hours."]}}